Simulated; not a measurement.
{"formula": "La2YAg3", "space_group": "P4/mmm", "property": "electric field gradients and quadrupole couplings", "method": {"name": "r²SCAN", "program": "dft", "known_error": "In our tests on 74 crystals, 83 quadrupole couplings of various elements lay typically 10% from the measured ones, and within 25% four times in five, though small ones can be far off."}, "notes": ["The gradients are for atoms at rest. Vzz is the tensor's principal value of largest size. A coupling is the size of eQVzz/h, for the isotope's tabulated quadrupole moment Q (Stone, IAEA, INDC(NDS)-0833, 2021). A site's number counts its element's sites in the structure's order."], "caution": "Some of these results are doubtful; see the notes after them.", "structure": {"cell": {"a": 3.739, "c": 11.324}, "sites": [["La", "2g", 0, 0, 0.3274], ["Y", "1a", 0, 0, 0], ["Ag", "1d", 0.5, 0.5, 0.5], ["Ag", "2h", 0.5, 0.5, 0.1466]], "relaxed_in": "r²SCAN", "starting_structure": "a calculated one from the Alexandria database"}, "values": {"sites": {"La": {"Vzz_1e21_V_per_m2": -3.93, "asymmetry": 0.0, "Vzz_axis": "along c", "isotope": "139La", "quadrupole_coupling_size_MHz": 19.6, "highest_NQR_line_MHz": 4.19}, "Y": {"Vzz_1e21_V_per_m2": 2.99, "asymmetry": 0.0}, "Ag1": {"Vzz_1e21_V_per_m2": 0.05, "asymmetry": 0.0}, "Ag2": {"Vzz_1e21_V_per_m2": -0.44, "asymmetry": 0.0}}}, "ground_state": {"method": "r²SCAN", "program": "dft", "energy_above_hull_meV_per_atom": 9, "magnetic_order": "none"}, "notes_on_the_results": {"notes": ["At Y, Ag1 and Ag2, a coarser mesh of k-points may change the gradient by up to a quarter, or by 0.04 × 10²¹ V/m² where it is small."]}, "run_times": {"this_property": ["r²SCAN single point with electric field gradients (6 atoms, 2,420 k-points): 12 s on 16 vCPUs (AMD EPYC).", "r²SCAN single point with electric field gradients (6 atoms, 1,152 k-points): 23 s on 4 vCPUs (AMD EPYC).", "Together these used 4.7 vCPU-minutes."]}}